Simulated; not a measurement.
{"step": "NH2N* → NH2* + N*", "face": "Ru(10-11)", "about": "Part of a network of reactions for the thermal atomic layer deposition of Ru on itself. The slab was cut from the crystal at rev-vdW-DF2's lattice (a = 2.711, c = 4.276 Å), and is 6.5 Å thick, with its lowest 50% of atoms held. In rev-vdW-DF2 its surface energy is 10% above that of the lowest face that was tried, (0001). In rev-vdW-DF2's tests of this slab with Cl, CO and an adatom, a finer k-mesh than the energies' moved an energy of adsorption by up to 0.02 eV (1.0%), a wider cell (where the site was the same) by 0.008 eV (0.4%), and more held layers by 0.09 eV (4.8%), where the percentages are of those energies' mean size.", "method": "Plane-wave PAW DFT in our DFT code. rev-vdW-DF2 made the structures and vibrations, from starts that learned potentials proposed, and r²SCAN+rVV10, optB88-vdW and RPBE are single points on those structures. optB88-vdW is close kin to rev-vdW-DF2, so their agreement shows little, and RPBE has no dispersion, so it binds large fragments too weakly. A star marks what is adsorbed. Each fragment is alone in its cell on a clean face, where a film that grows is crowded and rough. Energies are electronic, with no zero-point energy unless they say so. The slab is Ru56, with its lowest 28 atoms held, in a cell of 0.93 nm² by 22.5 Å, with a dipole correction. Its k-mesh is 2×2 shifted for structures and 3×3 for energies, which are extrapolated from a Gaussian smearing of 0.2 eV. Each energy had a search for lower electronic states. rev-vdW-DF2's also tested for a magnet, and the other methods have spin only where it found one. Wavenumbers are with the slab held still, so by the reduced mass the stretch of a bond to one of its atoms is too low, by up to about half where that atom is much the lighter. Reactants and products are each at their lowest found, and apart, from runs that aren't among those timed here. Atoms count as bonded within 1.22 times the sum of their covalent radii plus 0.1 Å, and hollows of different stacking aren't told apart.", "search": "The learned potential PET-MAD began 18 scans and 40 guesses with the bonds half made, and refined the lowest, which it also tried at 24 other places. Another learned potential climbed from 32 copies of the lowest tops. DFT tried 4 of the lowest paths, and a lower one may exist. Moves between sites and conformers are taken to be faster than the step. One calculator jumped between all these structures, which is the likely cause of any warning on its trajectory's energy.", "known_errors": ["Against 15 barriers of small molecules on Ru, Rh, Ir and NiAl, derived from measurements (three are those of functionals that match molecular beams, one of them RPBE), the mean absolute error was 0.41 eV (46% of the mean size) in rev-vdW-DF2, 0.50 (55%) in r²SCAN+rVV10, 0.35 (39%) in optB88-vdW and 0.16 (18%) in RPBE. On average rev-vdW-DF2 put the 7 from the gas 0.56 eV (77%) too low, the 5 splittings on the surface 0.29 eV (31%) too low and the 3 recombinations 0.28 eV (22%) too high. In rev-vdW-DF2, 29 differences between them of over 0.2 eV (0.87 on average) were 58% off, and 86% had the right sign. So rev-vdW-DF2 missed our pass mark (0.2 eV and 25%, with differences under 50% off and 85% right in sign). RPBE met it. Trends between faces are barely tested. No measured case had a halogen, a precursor or a large ligand, or was on Mo or a silicide.", "A random 162 steps were searched again on PET-MAD alone, about three times as hard and from another seed. In rev-vdW-DF2 its top was over 0.1 eV lower (about 14% of a typical barrier) in 24, and that much higher in 11. Only 10 of the lower ones were converged saddles that lead to the products, and those were at most 0.5 eV lower.", "As a test of the program alone, VASP made r²SCAN+rVV10 single points on the same structures for 1099 steps of smaller fragments without spin. Its barriers differed from our DFT code's by a mean 0.004 eV (0.6% of their mean size), and by at most 0.03."], "outcome": "The top is a saddle that was converged on DFT's forces, with a negative curvature along its mode. DFT relaxations from its two sides gave the structures before and after it. Those could stop at 0.05 eV/Å, so either may be a shelf and no true minimum.", "top_above_the_reactants_eV": {"rev-vdW-DF2": 0.54, "r²SCAN+rVV10": 0.57, "optB88-vdW": 0.5, "RPBE": 0.59, "range": "0.09 eV, 16% of their mean size (0.07 eV without RPBE)"}, "reaction_energy_eV": {"rev-vdW-DF2": -1.78, "r²SCAN+rVV10": -1.92, "optB88-vdW": -1.77, "RPBE": -1.68, "range": "0.24 eV, 13% of their mean size (0.15 eV without RPBE)", "signs": "agree"}, "rates": {"about": "By transition-state theory, at kT/h over the highest in free energy of the top and the two sides, with no tunnelling, diffusion or count of equivalent paths. Where two fragments meet, a constant is per site, and is to be multiplied by both coverages. The adsorbate's atoms vibrate harmonically on a rigid slab, with imaginary modes and those under 50 cm⁻¹ raised to that, which understates the entropy of what is loosely bound.", "°C": [200, 300, 400], "forward": {"rev-vdW-DF2_zero_point_change_to_the_top_eV": -0.05, "rev-vdW-DF2_prefactor_over_the_top_at_300_°C_per_s": "1.6e+12", "log10_rate_constant_per_s": {"rev-vdW-DF2": [7.0, 7.9, 8.6], "r²SCAN+rVV10": [6.7, 7.7, 8.3], "optB88-vdW": [7.4, 8.3, 8.9], "RPBE": [6.4, 7.5, 8.2], "range": [1.0, 0.8, 0.7], "range_without_RPBE": [0.7, 0.6, 0.6]}}, "backward": {"rev-vdW-DF2_zero_point_change_to_the_top_eV": -0.03, "rev-vdW-DF2_prefactor_over_the_top_at_300_°C_per_s": "7.9e+12", "log10_rate_constant_per_s": {"rev-vdW-DF2": [-11.5, -7.2, -4.2], "r²SCAN+rVV10": [-13.3, -8.7, -5.5], "optB88-vdW": [-11.1, -6.8, -3.9], "RPBE": [-11.0, -6.8, -3.8], "range": [2.3, 1.9, 1.7], "range_without_RPBE": [2.2, 1.9, 1.6]}}}, "in_rev-vdW-DF2": {"apart": {"NH2N*": "N to 4 Ru", "NH2*": "N to 2 Ru", "N*": "N to 4 Ru"}, "along_the_path": {"before": {"eV_against_the_top_on_the_structures_mesh": -0.35, "parting_N1–N2_Å": 1.44, "bonded": "N to 2 Ru; N to 1 Ru"}, "top": {"eV_against_the_top_on_the_structures_mesh": 0.0, "parting_N1–N2_Å": 1.9, "bonded": "N to 2 Ru; N to 1 Ru"}, "after": {"eV_against_the_top_on_the_structures_mesh": -2.02, "parting_N1–N2_Å": 2.92, "bonded": "N to 3 Ru; N to 2 Ru"}}, "at_the_top": {"bonds_to_the_slab_Å": {"N1–Ru(s)": [1.9, 1.91], "N2–Ru(s)": [2.06]}, "own_bonds_Å": {"N2–H3": 1.03, "N2–H4": 1.03}, "bader_charge_e": -0.73, "bader_charges_e": {"N1": -0.66, "N2": -0.84, "H3": 0.37, "H4": 0.39}, "work_function_eV": {"clean": 5.2, "with_it": 4.75}, "d_band_centre_of_the_bonded_atoms_when_clean_eV": -1.38, "largest_move_of_a_slab_atom_Å": 0.13, "wavenumbers_cm-1": "437i 154 207 414 436 510 594 682 781 1467 3295 3417", "structure_Å": "N1 0.00 0.00 1.29; N2 1.75 0.60 1.69; H3 2.20 -0.22 2.11; H4 1.53 1.29 2.41; Ru(s) -0.40 1.40 0.06; Ru(s) -0.32 -1.45 0.10; Ru(s) 2.28 1.28 -0.18"}}, "run_times": ["a search for a fragment's poses with the learned potential PET-MAD (60 atoms): 93 s on 16 vCPUs (AMD EPYC).", "a search for a step's saddles with the learned potential PET-MAD (60 atoms): 1,194 s on 16 vCPUs (Intel Xeon).", "rev-vdW-DF2 search for a saddle and its ends in our DFT code, with the learned potential PET-MAD choosing the steps, 2 runs (60 atoms): 510 to 751 s each on 16 vCPUs (AMD EPYC, Intel Xeon).", "rev-vdW-DF2 relaxation of a slab in our DFT code (56 atoms): 27 s on 16 vCPUs (AMD EPYC).", "rev-vdW-DF2 single point on a slab in our DFT code, with a search for lower electronic states, 3 runs (56 to 60 atoms): 19 to 237 s each on 16 vCPUs (AMD EPYC).", "r²SCAN+rVV10 single point on a slab in our DFT code, with a search for lower electronic states, 2 runs (56 to 60 atoms): 134 to 209 s each on 16 vCPUs (AMD EPYC, Intel Xeon).", "optB88-vdW single point on a slab in our DFT code, with a search for lower electronic states, 2 runs (56 to 60 atoms): 45 to 122 s each on 16 vCPUs (AMD EPYC, Intel Xeon).", "RPBE single point on a slab in our DFT code, with a search for lower electronic states, 2 runs (56 to 60 atoms): 56 to 65 s each on 16 vCPUs (AMD EPYC, Intel Xeon).", "searches for saddles and their ends with a learned potential, and not DFT (60 atoms): 16 s on one shared H100.", "rev-vdW-DF2 force constants of an adsorbate by finite differences in our DFT code (60 atoms): 261 s on 16 vCPUs (AMD EPYC)."]}